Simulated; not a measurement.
{"formula": "SrHfO3", "space_group": "Imma", "property": "electric field gradients and quadrupole couplings", "method": {"name": "r²SCAN", "program": "dft", "known_error": "In our tests on 74 crystals, 83 quadrupole couplings of various elements lay typically 10% from the measured ones, and within 25% four times in five, though small ones can be far off."}, "notes": ["The gradients are for atoms at rest. Vzz is the tensor's principal value of largest size. A coupling is the size of eQVzz/h, for the isotope's tabulated quadrupole moment Q (Stone, IAEA, INDC(NDS)-0833, 2021). A site's number counts its element's sites in the structure's order.", "Spin–orbit coupling is left out, which can move the gradients at and beside Hf. In our tests it moved some heavy elements' by next to nothing, and Bi's in Bi₂Se₃ by over half.", "The remaining notes are on the crystal's structure and ground state.", "The gap in r²SCAN is typically 20 to 30% too narrow, by our tests."], "caution": "Some of these results are doubtful; see the notes after them.", "structure": {"cell": {"a": 5.791, "b": 8.135, "c": 5.809}, "sites": [["Sr", "4e", 0, 0.25, 0.4912], ["Hf", "4a", 0, 0, 0], ["O", "4e", 0, 0.25, 0.9233], ["O", "8g", 0.25, 0.0417, 0.25]], "relaxed_in": "r²SCAN", "starting_structure": "a calculated one from the Materials Project"}, "values": {"sites": {"Sr": {"Vzz_1e21_V_per_m2": -4.47, "asymmetry": 0.47, "isotope": "87Sr", "quadrupole_coupling_size_MHz": 33.0, "highest_NQR_line_MHz": 5.4}, "Hf": {"Vzz_1e21_V_per_m2": -3.77, "asymmetry": 0.67, "isotope": "177Hf", "quadrupole_coupling_size_MHz": 307, "highest_NQR_line_MHz": 62.6}, "O1": {"Vzz_1e21_V_per_m2": 1.0, "asymmetry": 0.54, "Vzz_axis": "along a", "isotope": "17O", "quadrupole_coupling_size_MHz": 0.617, "highest_NQR_line_MHz": 0.176}, "O2": {"Vzz_1e21_V_per_m2": 0.63, "asymmetry": 0.9, "Vzz_axis": "at 74° to its shortest bond (to Hf)", "isotope": "17O", "quadrupole_coupling_size_MHz": 0.391, "highest_NQR_line_MHz": 0.105}}}, "ground_state": {"method": "r²SCAN", "program": "dft", "energy_above_hull_meV_per_atom": 0, "magnetic_order": "none"}, "notes_on_the_results": {"notes": ["By Löwdin's projections, O1's p orbital along the axis of Vzz holds 1.67 electrons, and the two across it 1.67 each on average; O2's p orbital along the axis of Vzz holds 1.67 electrons, and the two across it 1.67 each on average. These counts move charge from anions to cations, so they compare only between sites with like neighbours, and to about 0.03 electron. In our tests an imbalance of under 0.2 electron followed the gradient poorly.", "Where the asymmetry is near 1, Vzz's sign and axis say little."]}, "run_times": {"this_property": ["r²SCAN single point with electric field gradients (10 atoms, 300 k-points): 13 s on 4 vCPUs (AMD EPYC).", "r²SCAN single point (10 atoms, 300 k-points): 14 s on 4 vCPUs (AMD EPYC).", "Together these used 1.8 vCPU-minutes."]}}